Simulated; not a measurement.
{"formula": "Lu(HSeO3)(SeO3)·2H2O", "space_group": "P2_12_12_1", "property": "refractive index and optical absorption", "method": {"name": "r²SCAN+rVV10 by independent particles, moved to HSE06's gap, without excitons, local fields, phonons or spin–orbit coupling", "program": "dft", "known_error": "In our tests on 54 crystals with direct gaps over 1.2 eV, it missed the refractive index measured below the gap by 3% on average, while Abbe numbers were about a quarter too high, and absorption near the edge was often only half the measured."}, "notes": ["Local fields would lower the index and the absorption most for light polarised perpendicular to its layers. In our tests on four layered semiconductors, that index less the one within the layers was 0.2 to 0.6 too high, so a large birefringence may be half the real one, and a small one many times too small or of the wrong sign.", "r²SCAN puts lutetium's filled 4f level too high, so it may form the valence top here or mix into it, where a real crystal's doesn't.", "The onsets share the error of HSE06's gap. In our tests on 19 crystals other than halides to which it gave over 6 eV, HSE06 missed the measured gap, mostly an edge of absorption, by 0.65 eV on average, and was usually too narrow.", "Coordinates of k are in the reciprocal axes of the conventional cell.", "The remaining notes are on the crystal's structure and ground state.", "The gap in r²SCAN+rVV10 is typically 20 to 30% too narrow, by our tests."], "structure": {"cell": {"a": 6.468, "b": 6.789, "c": 15.836}, "sites": [["Lu", "4a", 0.1228, 0.118, 0.2171], ["H", "4a", 0.0412, 0.2545, 0.8985], ["H", "4a", 0.025, 0.4263, 0.1016], ["H", "4a", 0.1084, 0.2569, 0.0399], ["H", "4a", 0.182, 0.0764, 0.9167], ["H", "4a", 0.1858, 0.167, 0.5483], ["Se", "4a", 0.129, 0.3269, 0.4229], ["Se", "4a", 0.1508, 0.3767, 0.7268], ["O", "4a", 0.0368, 0.8882, 0.699], ["O", "4a", 0.0572, 0.2074, 0.5176], ["O", "4a", 0.1095, 0.9093, 0.1014], ["O", "4a", 0.0878, 0.1684, 0.9438], ["O", "4a", 0.1119, 0.3087, 0.0986], ["O", "4a", 0.1467, 0.1206, 0.362], ["O", "4a", 0.1852, 0.4392, 0.2598], ["O", "4a", 0.1906, 0.8008, 0.2667]], "relaxed_in": "r²SCAN+rVV10", "starting_structure": "a measured one from the Crystallography Open Database"}, "values": {"refractive_index_at_long_wavelengths": 1.76, "electronic_permittivity": 3.09, "refractive_index_at_589_nm": 1.78, "refractive_index_at_589_nm_by_polarisation": {"along a": 1.8, "along b": 1.78, "along c": 1.76}, "birefringence_at_long_wavelengths": 0.039, "birefringence_at_589_nm": 0.042, "abbe_number": 46, "onset_of_direct_absorption_at_1_per_μm_eV": 6.26, "onset_above_band_gap_eV": 0.13, "onset_of_direct_absorption_at_10_per_μm_eV": 6.31, "direct_absorption_at_589_nm_per_μm": 0, "efficiency_of_an_ideal_solar_cell_0.5_μm_thick_by_direct_absorption_percent": 0.0}, "ground_state": {"method": "r²SCAN+rVV10", "program": "dft", "energy_above_hull_meV_per_atom": 0, "magnetic_order": "none"}, "notes_on_the_results": {"notes": ["Every transition is moved up by 1.13 eV, which makes the least direct gap 6.26 eV, as in HSE06. The band gap in HSE06 is 6.13 eV, and without phonons nothing is absorbed between the two.", "The transition across r²SCAN+rVV10's least direct gap, at a point near k = (0.36, 0, 0), is weak: its Kane energy 2|p|²/m is 0.19 eV, as a mean over polarisations (0.00 along a, 0.32 along b and 0.23 along c). The first transition at that point whose mean Kane energy is 1 eV or more lies 0.70 eV higher. But absorption is strong just above that gap, so the transition across the least direct gap doesn't describe the edge.", "The polarisations' onsets lie close together: their spread, from where one reaches 1 per μm to where all do, is 0.02 eV.", "Up to 13 eV, the mean ε₂, smoothed by 0.1 eV, has peaks of 3.1 at 7.5 eV, 3.0 at 9.3 eV and 3.3 at 12.2 eV."]}, "run_times": {"this_property": ["HSE06 single point with band energies (64 atoms, 8 k-points, bands at 8 k-points): 1.7 min on 16 vCPUs (AMD EPYC).", "r²SCAN+rVV10 single point with independent-particle optics (64 atoms, 24 k-points, 403 bands, k·p interpolation between the k-points): 3.1 min on 16 vCPUs (Intel Xeon).", "r²SCAN+rVV10 single point with independent-particle optics (64 atoms, 24 k-points, 1 k-point for the optics, 128 empty bands): 98 s on 16 vCPUs (Intel Xeon).", "Together these used 1.7 vCPU-hours."]}}